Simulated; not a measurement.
{"property": "capture of carriers at a defect's level", "host": "Hf₀.₅Zr₀.₅O₂ in hafnia's polar orthorhombic form, with Hf and Zr in alternate (001) planes", "formula": "HfZrO4", "space_group": "Pc", "defect": "F on a site of O next to La on a site of Hf", "symbol": "F_O–La_Hf", "level": "(+2/+1)", "lies_on": "site 1 of O's 4 kinds (1 Hf and 2 Zr at a mean 2.11 Å in the crystal)", "series": ["Capture at the levels of F_O–La_Hf in Hf₀.₅Zr₀.₅O₂ in hafnia's polar orthorhombic form, with Hf and Zr in alternate (001) planes", "Capture at the (+2/+1) level of F_O in Hf₀.₅Zr₀.₅O₂ in hafnia's polar orthorhombic form, with Hf and Zr in alternate (001) planes, alone and with a neighbouring defect", "Capture at the (+2/+1) level of La_Hf in Hf₀.₅Zr₀.₅O₂ in hafnia's polar orthorhombic form, with Hf and Zr in alternate (001) planes, alone and with a neighbouring defect"], "method": "Every value is calculated by DFT, and not measured, in our plane-wave PAW DFT code. Each is under its method's name: the screened hybrid HSE06; DD-r²SCAN, which is r²SCAN with a share of 1/ε∞ = 0.205 of unscreened exact exchange; the middle-range hybrid HISS; or plain r²SCAN, whose gap is too narrow. The cell has 144 sites, on r²SCAN's lattice, with one mean-value k-point and smooth cutoffs centred on 510 eV (HSE06 and HISS) and 570 eV (DD-r²SCAN and r²SCAN). Each charge's start came from a search of many sites, shapes and spins in r²SCAN and HSE06, on an earlier build. HSE06 relaxed those starts. To find two states that a downhill path joins, one charge's structure is then given the other charge and relaxed. Each method relaxed both states at those spins, and followed each along the line through the minima, with closed shells kept unpolarised. Lower electronic states were searched for at both minima's structures, and not at the other points. The points take a looser SCF tolerance than the default, which moved a test's energy by under 0.2 meV. Where the carrier leaves its orbital on the defect, the difference of the two curves is extended as a straight line. Levels have Kumagai and Oba's correction (Phys. Rev. B 89, 195205), and count from that method's own band edges. The ions beyond the cell are added, as a second vibration that a point charge displaces, to the relaxation energies, Huang–Rhys factors, light, barriers and cross-sections. Cross-sections follow Alkauskas, Yan and Van de Walle (Phys. Rev. B 90, 075202), on each method's anharmonic curves. All take HSE06's electron–phonon coupling with the bands within 26 meV of the edge, uncorrected for the cell's charge, and a point charge's Sommerfeld factor at HSE06's harmonic mean mass. That analysis is by our own code. There is no spin–orbit coupling, dispersion term, vibrational entropy or narrowing of the gap by vibrations.", "lab_check": {"result": "This kind missed most of the marks that were set before it was compared with measurements. Only its levels passed. The figures are HSE06's, mostly for Si, Ge and GaN, and no gate oxide or silicon nitride was checked.", "levels": "Passed in HSE06 and DD-r²SCAN, and missed in the other two. 55 of 57 were found, and missed by 0.13 eV on average (10% of the gap), and by up to 0.67. DD-r²SCAN's missed by 0.13, HISS's by 0.18 and r²SCAN's by 0.28. Differences within a host missed by 0.14 eV, which is 90% of their mean size, though those over 0.2 eV had the right sign in 93% of pairs. The only three in oxides (Ga₂O₃ and ZnO) were all about 0.4 eV too shallow (34 to 71% of their depth). HSE06's gaps of GaN and AlN are 8% too narrow, and the other hybrids' 5 to 16% too wide. Oxides' gaps may be further off.", "relaxation_energies": "Missed. 20 were too large by 0.17 eV on average (53% of the measured mean), as an offset and not a factor, and the other hybrids' were larger still. In GaN about 0.07 eV of that comes from how the measured ones are defined. Changes within a host were good to 28%, and those over 0.1 eV had the right sign in 96% of pairs. Ten phonon energies were 37% too low, largely as they leave out the ions beyond the cell.", "light": "Missed. All 16 energies were too low, by 0.45 eV on average (17%; DD-r²SCAN's missed by 12% and HISS's by 11%) and by up to 1.3 in ZnO, though changes over 0.2 eV within a host all had the right sign. Ten widths in GaN were within 11% on average, but their order was unreliable.", "cross_sections": "Missed badly. 30 of 44 got a value. The 16 that release under three times their relaxation energy were off by a median factor of 10, and by up to 10⁵. The other 14 were off by a median factor of about 6,000, and by up to 10¹⁰ or more, nearly all too low, as were all 7 at attractive centres.", "barriers": "Missed. The cross-sections' own had a value for only 11, which missed by 0.02 eV on average, or as much as their size. Of the 16 classical barriers on the curves, 8 were under 0.1 eV, and the rest were 0.12 to 2.3 eV. So a high barrier or a small cross-section here doesn't show that the real capture is slow."}, "known_error": "A random sample, of 69 levels of 25 defects, was repeated in HSE06 in a cell about twice as large, at one k-point. In gaps over 2 eV the levels moved by 0.3% of the gap on average, the relaxation energies by 1.5% of their mean and the barriers by 5% of theirs. In narrower gaps those were 1.3%, 7% and 27%, the last mostly in a few cases. Cross-sections typically moved under twofold, but at worst by over 10⁵ (in Ge). By the later, fuller set of those repeats, about one in nine distances between the minima, and one in seven Huang–Rhys factors, moved by 10% or more. Searching 26 crossings in all coordinates changed their barriers by about 20% of their mean, and lowered 5 by over 0.1 eV. In a small cell, VASP's HSE06 repeated 172 sums of the two relaxation energies to 0.3% of their mean in the wider gaps, and to 0.5% in the narrower. In one more it ended in another electronic state, and was 55% higher. A barrier that rests on an extended curve is rough. Searching 61 defects again, with three times the random moves, found a lower state at 7 of their 183 stable charges (4%).", "definitions": "Q is the mass-weighted distance along the straight line from the higher charge's minimum (x = 0) to the lower's (x = 1). A charge's relaxation energy is its energy at the other's structure above its own minimum. Its phonon energy is from the cell's curvature along Q about that minimum, and its Huang–Rhys factor counts the phonons in its relaxation. A barrier on the curves is the least classical energy at which the two states meet, with the carrier at its band's edge. Tunnelling or a crossing off the line can make a real activation energy far lower, and a repulsive centre's field adds to it. Marcus's is (released − λ)²/4λ, for the mean relaxation energy λ, where the two are within twofold. A capture is inverted if it releases more than the final charge's relaxation energy. Light's energies are vertical ones, between the level and that band's edge. They're given where they lie in the gap and both charges keep the carrier on the defect, and don't show that it glows. A width is at half height, for a Gaussian. It takes one vibration along the line for all those in the cell, and so is narrower than they would give wherever soft and stiff ones both take part. A cross-section is for direct capture by many phonons alone, into one final structure, and is the coefficient over √(3kT/m), with the density-of-states mass. It leaves out capture through excited or hydrogen-like states, other vibrations, Auger capture and light, so a real one can be far larger. The carrier is taken to be in its band, though many oxides trap holes by themselves. A host's atom between the sites, with an empty site beside it, has sometimes just swung aside by about 1 Å, with its bonds whole. A small v is a vacancy.", "notes_with_values_in_HSE06_unless_they_name_another_method": ["In this host HSE06 traps a hole with no defect, about 0.35 eV from its band's edge. So a defect binds one only by as much as its level is deeper than that.", "Some of these results are doubtful; see the notes after them."], "band_gap_eV": {"HSE06": 5.62, "DD-r²SCAN": 6.33, "HISS": 6.49, "r²SCAN": 4.47}, "level_above_valence_band_eV": {"HSE06": 0.52, "DD-r²SCAN": 0.9, "HISS": 0.97, "r²SCAN": -0.06}, "distance_between_the_minima_u½Å": {"HSE06": 3.25, "DD-r²SCAN": 3.36, "HISS": 3.48, "r²SCAN": 2.85}, "longest_move_of_an_atom_Å": {"HSE06": 0.22, "DD-r²SCAN": 0.19, "HISS": 0.17, "r²SCAN": 0.19}, "part_of_each_relaxation_energy_from_ions_beyond_the_cell_eV": 0.29, "states": [{"charge": 2, "net_spin_μB": 2, "structure_in_HSE06": "One F lies on a 3-fold site of O, with 2 Zr at 2.12 to 2.21 Å, 1 La at 2.44 Å and 4 O at 2.60 to 2.65 Å. One La lies on a 7-fold site of Hf, with 7 O at 2.29 to 3.05 Å and 1 F at 2.44 Å. Those two atoms are 2.44 Å apart.", "relaxation_is_a_rough_one_from_an_extended_curve_in": "HSE06, DD-r²SCAN and r²SCAN", "relaxation_energy_eV": {"HSE06": 1.06, "DD-r²SCAN": 1.16, "HISS": 1.3, "r²SCAN": 0.71}, "phonon_energy_meV": {"HSE06": 27, "DD-r²SCAN": 27, "HISS": 27, "r²SCAN": 23}, "Huang_Rhys_factor": {"HSE06": 33.0, "DD-r²SCAN": 36.0, "HISS": 41.0, "r²SCAN": 22.0}}, {"charge": 1, "net_spin_μB": 1, "structure_in_HSE06": "One F lies 0.30 Å from a 3-fold site of O, with 2 Zr at 2.12 to 2.21 Å, 1 La at 2.45 Å and 4 O at 2.60 to 2.64 Å. One La lies on a 7-fold site of Hf, with 7 O at 2.29 to 2.98 Å and 1 F at 2.45 Å. Those two atoms are 2.45 Å apart.", "relaxation_energy_eV": {"HSE06": 1.39, "DD-r²SCAN": 1.39, "HISS": 1.46, "r²SCAN": 0.89}, "phonon_energy_meV": {"HSE06": 29, "DD-r²SCAN": 29, "HISS": 29, "r²SCAN": 29}, "Huang_Rhys_factor": {"HSE06": 41.0, "DD-r²SCAN": 42.0, "HISS": 44.0, "r²SCAN": 25.0}}], "electron_capture": {"reaction": "F_O–La_Hf(+2) + e⁻ → F_O–La_Hf(+1)", "centre": "attractive", "energy_released_eV": {"HSE06": 5.1, "DD-r²SCAN": 5.43, "HISS": 5.52, "r²SCAN": 4.53}, "barrier_rests_on_an_extended_curve_in": "HSE06, DD-r²SCAN, HISS and r²SCAN", "barrier_on_the_curves_eV": {"DD-r²SCAN": "over 2.5", "HISS": "over 2.5", "r²SCAN": "over 2.5"}, "Marcus's_barrier_eV": {"HSE06": "over 2.5", "DD-r²SCAN": "over 2.5", "HISS": "over 2.5", "r²SCAN": "over 2.5"}, "emitted_light_eV": {"HSE06": 3.71, "DD-r²SCAN": 4.04, "HISS": 4.06, "r²SCAN": 3.64}, "its_width_at_0_K_eV": {"HSE06": 0.57, "DD-r²SCAN": 0.56, "HISS": 0.56, "r²SCAN": 0.42}, "doubts_on_the_cross_section": "In HSE06 the capture releases over three times its relaxation energy, where one vibration gives far too little, and other routes usually take over. An attractive centre often captures much faster through its hydrogen-like states.", "direct_multiphonon_cross_section_at_300_K_cm²": {"HSE06": "under 1e-24", "DD-r²SCAN": "under 1e-24", "HISS": "under 1e-24", "r²SCAN": "under 1e-24"}, "in_HSE06": {"coupling_eV_per_u½Å": 0.0082, "coupling_taken_at": "F_O–La_Hf(+2)", "Sommerfeld_factor_at_300_K": 18.0}}, "hole_capture": {"reaction": "F_O–La_Hf(+1) + h⁺ → F_O–La_Hf(+2)", "centre": "repulsive", "energy_released_eV": {"HSE06": 0.52, "DD-r²SCAN": 0.9, "HISS": 0.97, "r²SCAN": -0.06}, "barrier_rests_on_an_extended_curve_in": "HSE06, DD-r²SCAN and r²SCAN", "barrier_on_the_curves_eV": {"HSE06": 0.09, "DD-r²SCAN": 0.02, "HISS": 0.03}, "Marcus's_barrier_eV": {"HSE06": 0.1, "DD-r²SCAN": 0.03, "HISS": 0.03, "r²SCAN": 0.23}, "absorbed_light_that_frees_the_carrier_eV": {"HSE06": 1.91, "DD-r²SCAN": 2.29, "HISS": 2.43, "r²SCAN": 0.83}, "direct_multiphonon_cross_section_at_300_K_cm²": {"HSE06": 3.5e-17, "DD-r²SCAN": 4.3e-16, "HISS": 3.2e-16, "r²SCAN": 6.8e-20}, "its_range_among_the_hybrids_in_decades": 1.1, "in_HSE06": {"coupling_eV_per_u½Å": 0.037, "coupling_taken_at": "F_O–La_Hf(+2)", "Sommerfeld_factor_at_300_K": 0.016, "coefficient_at_300_K_cm³_per_s": 2.6e-10, "cross_section_cm²": {"150 K": 3.8e-18, "450 K": 1e-16}, "its_activation_energy_near_300_K_eV": 0.08}}, "agreement_between_methods": {"the_level_lies": {"in the gap's lower half": "HSE06, DD-r²SCAN and HISS", "outside the gap": "r²SCAN"}, "the_lower_barrier_on_the_curves_is": {"the hole's": "HSE06, DD-r²SCAN, HISS and r²SCAN"}, "the_electron's_capture_is": {"inverted": "HSE06, DD-r²SCAN, HISS and r²SCAN"}, "the_hole's_capture_is": {"not inverted": "HSE06, DD-r²SCAN, HISS and r²SCAN"}, "range_of_λ_among_the_hybrids_as_percent_of_its_mean": 12}, "atoms_in_HSE06": {"orbital_that_takes_the_carrier": "By Löwdin's projections at x = 0.5 and one k-point, which can make like atoms differ, it has 51% on O12 (mostly p), 24% on O6 (mostly p) and 5% on O14 (mostly p), and 14% on the half of the atoms that is furthest from the defect.", "bonds_and_near_distances_that_change_most_Å_from_+2_to_+1": ["O6–O12 2.33 → 2.67", "Zr3–O12 2.289 → 2.143", "O6–La1 2.463 → 2.337", "O12–Hf2 2.146 → 2.043", "Hf2–O13 2.143 → 2.233", "O11–La1 3.285 → 3.375", "Hf1–O10 2.082 → 2.157"], "columns": "atom | place at x = 0, in Å from the defect's middle | move to x = 1, in Å | moments at x = 0 and 1, in μB | Bader charges likewise", "nearest_atoms": ["F1 | 0.32 0.49 1.07 | 0.00 -0.01 0.02 | 0.00 0.00 | -0.82 -0.82", "La1 | -0.32 -0.49 -1.07 | -0.05 0.01 0.02 | 0.07 0.05 | 2.23 2.22", "Zr1 | -0.69 2.27 1.61 | 0.01 0.00 -0.01 | 0.00 0.00 | 2.76 2.75", "Zr2 | 2.17 -0.61 1.61 | 0.00 -0.01 -0.01 | 0.00 0.00 | 2.75 2.74", "O1 | -1.71 -1.66 0.33 | -0.02 -0.02 0.03 | 0.01 0.00 | -1.36 -1.37", "O2 | -1.14 1.56 -1.75 | -0.03 0.02 -0.02 | 0.49 0.48 | -1.04 -1.04", "O3 | 0.93 -2.02 -2.35 | -0.03 -0.01 0.01 | 0.01 0.00 | -1.38 -1.38", "O4 | -1.93 -1.66 -2.35 | -0.02 -0.02 0.00 | 0.00 0.00 | -1.37 -1.38", "O5 | 1.07 -1.88 0.32 | -0.01 0.00 0.01 | 0.01 0.01 | -1.36 -1.37", "O6 | 1.80 0.52 -1.80 | -0.22 0.01 -0.04 | 0.29 0.00 | -1.19 -1.36", "O7 | 1.50 0.42 3.40 | 0.01 0.00 0.01 | 0.00 0.00 | -1.37 -1.37", "O8 | 2.86 1.12 0.80 | 0.01 -0.03 -0.03 | 0.00 0.00 | -1.36 -1.37", "O9 | -2.24 1.06 0.72 | 0.01 -0.01 -0.01 | 0.00 0.00 | -1.38 -1.39", "O10 | 0.94 3.09 0.28 | 0.01 -0.03 -0.03 | 0.00 0.00 | -1.39 -1.40", "O11 | 0.28 0.40 -4.17 | -0.02 0.02 -0.07 | 0.01 0.00 | -1.36 -1.36", "O12 | 4.07 1.07 -1.73 | 0.11 0.08 0.00 | 0.60 0.00 | -0.98 -1.38", "Hf2 | 5.07 -0.69 -0.99 | -0.03 0.12 -0.03 | 0.00 0.00 | 2.79 2.79", "Zr3 | 4.71 2.16 -3.64 | 0.00 -0.04 0.08 | 0.00 0.00 | 2.74 2.75", "O13 | 6.29 -1.95 0.24 | 0.00 0.02 -0.01 | 0.00 0.00 | -1.38 -1.38", "O14 | 6.69 0.44 -1.75 | 0.08 -0.01 0.00 | 0.04 0.00 | -1.36 -1.38"]}, "curves_in_HSE06": {"columns": "x | Q in u½Å | the cell's energy in eV above its own minimum, of F_O–La_Hf(+2) | of F_O–La_Hf(+1). Brackets mark a point that the curve leaves out, as one charge's electrons are changing their state there or before it, and a dash one that wasn't obtained.", "points": ["-1.57 | -5.10 | 2.625 | –", "-1.18 | -3.83 | 1.419 | –", "-0.79 | -2.58 | 0.615 | –", "-0.40 | -1.31 | 0.153 | (1.394)", "0.00 | 0.00 | 0.000 | 1.103", "0.25 | 0.81 | 0.054 | 0.619", "0.50 | 1.63 | 0.208 | 0.274", "0.75 | 2.44 | 0.443 | 0.068", "1.00 | 3.25 | (0.689) | 0.000", "1.36 | 4.42 | (0.830) | 0.140", "1.74 | 5.67 | – | 0.601", "2.13 | 6.93 | – | 1.403", "2.53 | 8.24 | – | 2.605"]}, "host_crystal": {"primitive_cell_Å": ["0.0000 5.0511 0.0000", "-0.0077 0.0000 5.0781", "5.2654 0.0000 -0.0080"], "supercell_matrix": [[-2, 1, -1], [1, -2, -1], [-1, -2, 1]], "nearest_image_Å": 12.5, "means_over_directions_in_r²SCAN": {"optical_permittivity": 4.88, "static_permittivity": 23.6, "mean_longitudinal_optical_phonon_meV": 83}, "masses_of_one_band_and_valley_in_HSE06": {"electron": {"density_of_states": 1.8, "harmonic_mean": 1.8}, "hole": {"density_of_states": 2.5, "harmonic_mean": 1.7}}}, "notes_on_the_results": {"notes_with_values_in_HSE06_unless_they_name_another_method": ["The search for starts, in HSE06 or r²SCAN, met a state well under its own lowest F_O–La_Hf(+2), at this charge or another, in which the host had rearranged further or another defect had formed. That state wasn't taken as a start.", "The search for starts, in HSE06 or r²SCAN, met a state well under its own lowest F_O–La_Hf(+1), at this charge or another, in which the host had rearranged further or another defect had formed. That state wasn't taken as a start.", "In r²SCAN the level lies outside the gap, so one of the two charges would give up its carrier to a band.", "With no defect, this host traps two holes in HSE06 as an O–O bond, and this level is little deeper than that, if at all. "]}, "run_times": ["HSE06 relaxation and search for lower electronic states in our DFT code, 3 runs (144 atoms): 33 to 43 s each on one H100.", "HSE06 in our DFT code: both charges' relaxations, the points of both curves, and the searches for lower electronic states (144 atoms): 254 s on one H100.", "HSE06 relaxation of the perfect supercell, and band edges in the primitive cell, in our DFT code (144 atoms): 24 s on one H200.", "HSE06 electron–phonon couplings with the band edges in our DFT code (144 atoms): 127 s on one H100.", "DD-r²SCAN in our DFT code: both charges' relaxations, the points of both curves, and the searches for lower electronic states (144 atoms): 337 s on one H100.", "DD-r²SCAN relaxation of the perfect supercell, and band edges in the primitive cell, in our DFT code (144 atoms): 31 s on one H200.", "HISS in our DFT code: both charges' relaxations, the points of both curves, and the searches for lower electronic states (144 atoms): 335 s on one H100.", "HISS relaxation of the perfect supercell, and band edges in the primitive cell, in our DFT code (144 atoms): 34 s on one H200.", "r²SCAN in our DFT code: both charges' relaxations, the points of both curves, and the searches for lower electronic states (144 atoms): 1,317 s on 32 vCPUs (Intel Xeon 6975P-C).", "r²SCAN relaxation of the perfect supercell, and band edges in the primitive cell, in our DFT code (144 atoms): 30 s on 32 vCPUs (AMD EPYC)."]}